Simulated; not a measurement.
{"title": "On HfF₄(100), one Hf atom takes 1 CO", "sort": "ligand addition", "process": "A model of a step in thermal atomic layer etching. Materials and reagents are varied systematically, so this pair needn't be a known or workable etch.", "surface": "HfF₄(100). The reacting atom is one of the top Hf atoms, chosen for its low coordination. It starts with 6 F as neighbours, of which 1 F is terminal.", "notation": "Each energy is that of its equation's right side less the left, so it's negative where energy is released. What isn't in square brackets is a gas.", "series": [{"series": "On fluorides and fluorinated surfaces, a metal atom takes 1 CO", "what_changes": "the surface", "here": "HfF₄(100)"}, {"series": "On surfaces of HfF₄, a metal atom takes 1 CO", "what_changes": "the face or the site", "here": "HfF₄(100)"}, {"series": "On HfF₄(100), one Hf atom takes 1 of a neutral base", "what_changes": "the ligand", "here": "CO"}, {"series": "On HfF₄(100), one Hf atom takes one CO after another", "what_changes": "their number", "here": 1}], "method": {"slab": "The slab was cut from the crystal, at r²SCAN+rVV10's lattice, as a stoichiometric and nonpolar one whose ending the learned potential PET-MAD chose. Both its sides were relaxed in r²SCAN+rVV10 before its lowest atoms were held. For this record DFT relaxed all but the 54 held atoms of the slab's 160 (Hf₃₂F₁₂₈), in a periodic cell of 12.51 by 12.51 Å at 104° (1.52 nm²) that is 32.5 Å high.", "dft": "Plane-wave PAW DFT in our DFT code, with a cutoff of 570 eV (around which the plane waves fade out), the Γ point alone, Gaussian smearing of 0.02 eV and a dipole correction. Each gas is one molecule in a box, at the same cutoff. Structures were converged on r²SCAN+rVV10's own forces, to 0.03 eV/Å unless a doubt says otherwise, by our optimiser, in which a learned potential only chooses the next point. Each energy is then a single point with a search for lower electronic states, magnetic ones included. The values in HSE06-D3(BJ), rev-vdW-DF2, RPBE and ωB97M-V are such single points on r²SCAN+rVV10's structures, and not those methods' own minima or saddles. RPBE has no dispersion term, so can put a state that dispersion binds, as it does a large adsorbed molecule, far too high.", "search": "Each changed surface was searched with the potential PET-MAD-S 1.6, learned from r²SCAN without spin, with D3(BJ) added, in 144 to 480 relaxations from random starts, short hot dynamics, ligands placed anew and hops of anions. Only forms in which every ligand is whole and bonded to the reacting atom, and no other metal atom has moved by over 1.6 Å, were counted. Those counts include a deeper search, from new starts and with more moves of anions, for the surface without its Hf atom and 4 F. The vacancy was also searched without the limit on moves, which gained 0.1 eV at most. Molecules' shapes and spins were searched with the learned potential OrbMol-v2. DFT relaxed the lowest one or few of each, and its own lowest is given. A lower form may exist.", "crystal": "The bulk crystal is HfF₄ in the space group C2/c, relaxed in r²SCAN+rVV10, with a 3×3×4 mesh of k-points."}, "known_errors": ["This sort of step hasn't been checked against measurements on surfaces.", "A search with twice the effort and another seed led DFT to a form of one of the changed surfaces over 0.1 eV lower in 11 of 46 repeated cases (by up to 1.33 eV). Those repeats were made without any deeper search. On halides, slabs with 1.5 to 2.1 times the atoms changed 12 cases' energies by 0.076 eV on average (2.1% of their mean size), and by at most 0.22. VASP, on the same structures and where it found the same total moments, changed 26 cases' energies by 0.035 eV on average (1.3% of their mean size), and by at most 0.18. A finer k-mesh changed 24 cases' energies by 0.007 eV on average (0.2% of their mean size), and by at most 0.08.", "With two or more ligands on the atom, one search alone can miss a far lower form. ", "Molecules and crystals passed our check of the changes between like cases, against measured or tabulated enthalpies, which include the vibrations that these energies lack. r²SCAN+rVV10's mean errors, with their shares of the enthalpies' mean size, were 0.17 eV (5%) for 19 sublimations of halides, 0.10 eV (9%) for 13 gaseous dimers and adducts, 0.31 eV (33%) for 9 gas reactions that each exchange two to four F for Cl (half of it from InF₃ alone) and 0.33 eV (35%) for 4 reactions that form gaseous acetylacetonates. In the first two groups its values mostly lie above the enthalpies. On r²SCAN+rVV10's structures the four shares were 4, 8, 50 and 52% in HSE06-D3(BJ); 11, 10, 39 and 46% in rev-vdW-DF2; 43, 42, 41 and 53% in RPBE; 4, 5, 35 and 24% in ωB97M-V.", "Energies are electronic ones, extrapolated to no smearing, with no zero-point, thermal or entropy terms and no spin–orbit coupling. They hold for this slab and coverage, and the slab's size wasn't varied for this case.", "These are differences between minima. No barrier was calculated, nor any decomposition of the ligands, and each gas is the one written molecule, though some would condense or form larger ones."], "values": [{"quantity": "energy to take up the last ligand", "definition": "[the starting surface] + CO → [the surface with 1 CO on its Hf atom]", "eV": {"r²SCAN+rVV10": -0.56, "HSE06-D3(BJ)": -0.46, "rev-vdW-DF2": -0.4, "RPBE": 0.09, "ωB97M-V": -0.49}, "agreement": "The 4 methods with dispersion agree on the sign, and span 0.16 eV, or 29% of r²SCAN+rVV10's value. RPBE, without dispersion, has the opposite sign to r²SCAN+rVV10."}, {"quantity": "energy for the atom to leave with its ligands", "definition": "[the surface with 1 CO on its Hf atom] → [the surface without its Hf atom and 4 F] + HfF₄(CO)", "eV": {"r²SCAN+rVV10": 3.84, "HSE06-D3(BJ)": 3.38, "rev-vdW-DF2": 2.81, "RPBE": 0.6, "ωB97M-V": 3.86}, "agreement": "The 4 methods with dispersion agree on the sign, and span 1.05 eV, or 27% of r²SCAN+rVV10's value. RPBE, without dispersion, has the same sign as r²SCAN+rVV10."}, {"quantity": "energy for the atom to leave as its plain halide", "definition": "[the starting surface] → [the surface without its Hf atom and 4 F] + HfF₄", "eV": {"r²SCAN+rVV10": 3.65, "HSE06-D3(BJ)": 3.23, "rev-vdW-DF2": 2.69, "RPBE": 0.81, "ωB97M-V": 3.69}, "agreement": "The 4 methods with dispersion agree on the sign, and span 1.00 eV, or 27% of r²SCAN+rVV10's value. RPBE, without dispersion, has the same sign as r²SCAN+rVV10."}, {"quantity": "energy of the whole removal from this site", "definition": "[the starting surface] + CO → [the surface without its Hf atom and 4 F] + HfF₄(CO)", "eV": {"r²SCAN+rVV10": 3.28, "HSE06-D3(BJ)": 2.92, "rev-vdW-DF2": 2.41, "RPBE": 0.69, "ωB97M-V": 3.37}, "agreement": "The 4 methods with dispersion agree on the sign, and span 0.96 eV, or 29% of r²SCAN+rVV10's value. RPBE, without dispersion, has the same sign as r²SCAN+rVV10."}, {"quantity": "energy of the whole removal from the bulk crystal", "definition": "[one Hf atom's share of the bulk crystal] + CO → HfF₄(CO)", "eV": {"r²SCAN+rVV10": 2.36, "HSE06-D3(BJ)": 2.07, "rev-vdW-DF2": 1.69, "RPBE": 0.37, "ωB97M-V": 2.46}, "agreement": "The 4 methods with dispersion agree on the sign, and span 0.77 eV, or 33% of r²SCAN+rVV10's value. RPBE, without dispersion, has the same sign as r²SCAN+rVV10."}], "states": {"about": "All of these are r²SCAN+rVV10's, unless a key names another method. An atom's number is its place in the cell, and a bonded neighbour is any atom within about 1.3 times the sum of the covalent radii. A slab's gap and edges are those of the whole thin slab at its k-points, surface states and underside included, so they aren't the material's own. Where a molecule has no bound empty level, its LUMO is a state of its box. The dipole is the whole cell's, and is positive where its positive end is on top. Numbers differ from state to state. Positions are those of the reacting atom, its ligands and their bonded neighbours, or of the atoms around a vacancy, with the vacuum along +z.", "each": [{"state": "the starting surface", "formula": "Hf₃₂F₁₂₈", "bonded_neighbours_Å": {"Hf30": "F148 1.87, F128 2.01, F134 2.02, F117 2.02, F139 2.04, F109 2.11"}, "bonds_that_tie_it_to_the_surface_Å": {"Hf30": [2.01, 2.02, 2.02, 2.04, 2.11]}, "bader_charges_e": {"Hf30": 2.91}, "gap_eV": {"r²SCAN+rVV10": 6.05, "HSE06-D3(BJ)": 7.61}, "band_edges_from_the_vacuum_eV": {"r²SCAN+rVV10": {"highest_filled": -10.83, "lowest_empty": -4.78}, "HSE06-D3(BJ)": {"highest_filled": -11.99, "lowest_empty": -4.38}}, "dipole_e_Å": 0.0, "positions_Å": "Hf30 4.20 6.51 17.83; F109 5.38 6.00 16.17; F117 4.10 4.52 18.15; F128 5.95 7.34 18.35; F134 3.69 8.34 17.14; F139 2.76 6.08 16.46; F148 3.32 6.80 19.46"}, {"state": "the surface with 1 CO on its Hf atom", "formula": "Hf₃₂COF₁₂₈", "bonded_neighbours_Å": {"Hf30": "F148 1.88, F134 2.04, F128 2.04, F139 2.06, F117 2.06, F109 2.08, C161 2.55"}, "bonds_that_tie_it_to_the_surface_Å": {"Hf30": [2.04, 2.04, 2.06, 2.06, 2.08]}, "ligands'_bonds_to_metal_atoms_Å": ["CO: C161–Hf30 2.55"], "rise_from_its_starting_place_Å": 0.01, "bader_charges_e": {"Hf30": 2.9, "C161": 1.18, "sum over the ligands": 0.07}, "gap_eV": {"r²SCAN+rVV10": 6.02, "HSE06-D3(BJ)": 7.58}, "band_edges_from_the_vacuum_eV": {"r²SCAN+rVV10": {"highest_filled": -10.57, "lowest_empty": -4.55}, "HSE06-D3(BJ)": {"highest_filled": -11.73, "lowest_empty": -4.15}}, "dipole_e_Å": 0.19, "positions_Å": "Hf30 4.24 6.52 17.85; F109 5.42 5.96 16.23; F117 3.89 4.51 18.13; F128 5.78 7.84 18.08; F134 3.51 8.30 17.14; F139 2.80 6.05 16.45; F148 3.43 6.82 19.51; C161 6.04 5.50 19.33; O162 6.78 5.07 20.05"}, {"state": "CO", "formula": "CO", "bader_charges_e": {"C1": 1.21}}, {"state": "the surface without its Hf atom and 4 F", "formula": "Hf₃₁F₁₂₄", "other_starts_relaxed_by_dft_lie_higher_by_eV": [0.05, 0.13, 0.31], "bonded_neighbours_Å": {"F136": "Hf30 1.91", "F115": "Hf24 1.88", "Hf21": "F126 1.88, F138 1.89, F108 2.01, F109 2.11, F125 2.13, F112 2.14", "Hf24": "F115 1.88, F140 1.89, F141 2.03, F116 2.07, F121 2.11, F130 2.13", "Hf29": "F143 1.86, F129 2.03, F123 2.05, F128 2.06, F127 2.06, F137 2.08", "Hf22": "F52 2.02, F50 2.03, F112 2.04, F53 2.04, F45 2.08, F118 2.08, F111 2.09", "F126": "Hf21 1.88", "Hf25": "F139 1.88, F131 1.91, F122 2.13, F141 2.14, F117 2.15, F114 2.16, F108 2.20"}, "gap_eV": {"r²SCAN+rVV10": 5.8, "HSE06-D3(BJ)": 7.39}, "dipole_e_Å": -0.1, "positions_Å": "Hf21 -1.84 -3.47 17.81; Hf22 -2.16 -6.42 15.01; Hf24 2.93 2.53 17.92; Hf25 -0.41 0.39 17.89; Hf29 2.57 10.26 16.90; F115 2.97 4.06 19.01; F126 -1.27 -4.56 19.22; F136 2.88 6.15 16.21"}, {"state": "HfF₄(CO)", "formula": "HfCOF₄", "bonded_neighbours_Å": {"Hf1": "F5 1.89, F3 1.90, F2 1.90, F4 1.90, C6 2.65"}, "bader_charges_e": {"Hf1": 2.77, "F2": -0.71, "F3": -0.71, "F4": -0.71, "F5": -0.7, "C6": 1.2}, "homo_lumo_gap_eV": {"r²SCAN+rVV10": 6.96, "HSE06-D3(BJ)": 8.56}, "positions_Å": "Hf1 8.32 9.16 7.83; F2 9.13 7.71 6.90; F3 6.54 8.85 8.42; F4 9.45 10.01 9.11; F5 8.12 10.48 6.50; C6 8.62 7.31 9.71; O7 8.74 6.53 10.50"}, {"state": "HfF₄", "formula": "HfF₄", "bonded_neighbours_Å": {"Hf1": "F5 1.89, F2 1.89, F4 1.89, F3 1.89"}, "bader_charges_e": {"Hf1": 2.78, "F5": -0.69}}]}, "run_times": ["r²SCAN+rVV10 relaxation in our DFT code, with the learned potential PET-MAD choosing the steps, 10 runs (155 to 162 atoms): 59 to 108 s each on 16 vCPUs (AMD EPYC).", "r²SCAN+rVV10 single point in our DFT code, with a search for lower electronic states, 10 runs (155 to 162 atoms): 144 to 260 s each on 16 vCPUs (AMD EPYC).", "search for low forms with the learned potential PET-MAD and D3(BJ), 3 runs (155 to 162 atoms): 2,067 to 5,680 s each on 16 vCPUs (AMD EPYC, Intel Xeon).", "search for low forms with the learned potential PET-MAD and D3(BJ), 3 runs (155 to 160 atoms): 2,916 to 3,122 s each on 32 vCPUs (AMD EPYC).", "rev-vdW-DF2 single point in our DFT code, with a search for lower electronic states, 4 runs (155 to 162 atoms): 68 to 172 s each on 16 vCPUs (AMD EPYC, Intel Xeon).", "RPBE single point in our DFT code, with a search for lower electronic states, 4 runs (155 to 162 atoms): 55 to 162 s each on 16 vCPUs (AMD EPYC, Intel Xeon).", "HSE06-D3(BJ) single point in our DFT code, with a search for lower electronic states, 2 runs (155 to 160 atoms): 26 to 29 s each on one H200.", "ωB97M-V single point in our DFT code, with a search for lower electronic states, 2 runs (155 to 160 atoms): 72 to 75 s each on one H200.", "HSE06-D3(BJ) single point in our DFT code, with a search for lower electronic states (162 atoms): 2,482 s on 16 vCPUs (Intel Xeon).", "a run of our DFT code that needed more memory (162 atoms): 1,518 s on 16 vCPUs (Intel Xeon).", "ωB97M-V single point in our DFT code, with a search for lower electronic states (162 atoms): 4,237 s on 32 vCPUs (AMD EPYC 9755).", "search for a molecule's low forms with the learned potential OrbMol-v2, 3 runs (3 to 7 atoms): 7 to 22 s each on 8 vCPUs (AMD EPYC, Intel Xeon).", "r²SCAN+rVV10 relaxation of a molecule in our DFT code, with the learned potential OrbMol-v2 choosing the steps, 3 runs (2 to 7 atoms): 11 to 23 s each on 16 vCPUs (AMD EPYC).", "r²SCAN+rVV10 single point of a molecule in our DFT code, with a search for lower electronic states, 3 runs (2 to 7 atoms): 36 to 92 s each on 8 vCPUs (AMD EPYC).", "rev-vdW-DF2 single point of a molecule in our DFT code, with a search for lower electronic states, 3 runs (2 to 7 atoms): 18 to 70 s each on 8 vCPUs (AMD EPYC).", "RPBE single point of a molecule in our DFT code, with a search for lower electronic states, 3 runs (2 to 7 atoms): 11 to 33 s each on 8 vCPUs (AMD EPYC).", "HSE06-D3(BJ) single point of a molecule in our DFT code, with a search for lower electronic states (2 atoms): 18 s on 8 vCPUs (AMD EPYC).", "ωB97M-V single point of a molecule in our DFT code, with a search for lower electronic states (2 atoms): 92 s on 8 vCPUs (AMD EPYC).", "HSE06-D3(BJ) single point in our DFT code, with a search for lower electronic states (155 atoms): 26 s on one H100.", "ωB97M-V single point in our DFT code, with a search for lower electronic states (155 atoms): 77 s on one H100.", "HSE06-D3(BJ) single point of a molecule in our DFT code, with a search for lower electronic states, 2 runs (5 to 7 atoms): 11 to 17 s each on one H200.", "ωB97M-V single point of a molecule in our DFT code, with a search for lower electronic states (7 atoms): 24 s on one H200.", "ωB97M-V single point of a molecule in our DFT code, with a search for lower electronic states (5 atoms): 17 s on one H100.", "r²SCAN+rVV10 single point of the bulk crystal in our DFT code, with a search for lower electronic states (30 atoms): 32 s on 16 vCPUs (AMD EPYC).", "rev-vdW-DF2 single point of the bulk crystal in our DFT code, with a search for lower electronic states (30 atoms): 13 s on 16 vCPUs (AMD EPYC).", "RPBE single point of the bulk crystal in our DFT code, with a search for lower electronic states (30 atoms): 12 s on 16 vCPUs (AMD EPYC).", "HSE06-D3(BJ) single point of the bulk crystal in our DFT code, with a search for lower electronic states (30 atoms): 26 s on one H200.", "ωB97M-V single point of the bulk crystal in our DFT code, with a search for lower electronic states (30 atoms): 43 s on one H200."]}